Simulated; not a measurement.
{"formula": "Sr2Cu2ZnO2S2", "space_group": "I4/mmm", "property": "surface energy and band edges", "of": {"face": "(0 0 1)", "termination": "half a plane of Cu, with S at 1.36 Å beneath it as cut"}, "method": {"name": "r²SCAN on a slab, with HSE06 for the band edges that are marked so", "program": "dft", "known_error": "In our tests on ten faces, ionisation energies were on average 0.4 eV off in HSE06 and 0.8 in r²SCAN, and up to 1.1 and 1.7 too low (MgO), and seven faces' affinities 0.3 and 0.4 eV off on average, and up to 0.9 and 1.2; the surface energy is untested."}, "notes": ["The cut leaves half of one plane on each side, and a face that ends in a whole plane can have very different values.", "The cut breaks 25.1 Cu–S (2.41 Å) bonds per nm², besides 25.1 Cu–Cu (2.82 Å) contacts, for the two new faces together.", "The slab is bare and stoichiometric. A learned potential (PET-OMat) chose its cut and starting positions, from which r²SCAN relaxed it, with its middle held. A reconstruction may have been missed.", "The remaining notes are on the crystal's structure and ground state.", "r²SCAN puts Cu's and Ag's filled d levels too high, so such a compound's gap is typically 0.6 to 1.1 eV too narrow, and can close."], "structure": {"cell": {"a": 3.99, "c": 17.769}, "sites": [["Sr", "4e", 0, 0, 0.4081], ["Cu", "4d", 0, 0.5, 0.25], ["Zn", "2a", 0, 0, 0], ["O", "4c", 0, 0.5, 0], ["S", "4e", 0, 0, 0.1737]], "relaxed_in": "r²SCAN", "starting_structure": "a calculated one from the Materials Project", "slab": {"atoms": 27, "thickness_A": 26.7, "surface_cell": {"a": 3.99, "b": 3.99, "gamma": 90.0}}}, "values": {"surface_energy_J_per_m2": 0.94, "ionisation_energy_eV": 4.15, "electron_affinity_eV": 2.88, "ionisation_energy_hse06_eV": 4.77, "electron_affinity_hse06_eV": 2.47, "gap_at_face_eV": 1.28, "tensile_surface_stress_averaged_over_directions_N_per_m": -0.9, "outer_atoms_move_out_from_slab_middle_A": {"Cu": -0.46}}, "ground_state": {"method": "r²SCAN", "program": "dft", "energy_above_hull_meV_per_atom": 76, "magnetic_order": "none"}, "notes_on_the_results": {"notes": ["Another cut of this face gives 0.95 J/m², as the mean of its two sides."]}, "run_times": {"this_property": ["The learned potential PET-OMat, first guess at the structure, which DFT may not use (9 atoms): 7 s on 4 vCPUs (AMD EPYC).", "The learned potential PET-OMat, screening and relaxations of candidate slabs, 4 runs (at most 128 atoms): from 45 s (1 face) to 6.2 min (13 faces) on 16 vCPUs (Intel Xeon), summing to 10 min.", "r²SCAN single point, 13 runs (cell with vacuum): from 20 s (54 atoms, 4 k-points) to 5.2 min (90 atoms, 12 k-points) on 16 vCPUs (Intel Xeon), summing to 15 min.", "r²SCAN single point, 15 runs: from 11 s (9 atoms, 108 k-points) to 90 s (27 atoms, 18 k-points, cell with vacuum) on 4 vCPUs (Intel Xeon), summing to 9.1 min.", "r²SCAN relaxation in a fixed cell, 12 runs (cell with vacuum): from 9 s (18 atoms, 25 k-points, 4 steps) to 99 s (54 atoms, 10 k-points, 5 steps) on 16 vCPUs (Intel Xeon), summing to 11 min.", "r²SCAN single point with band energies, 6 runs (cell with vacuum): from 43 s (27 atoms, 36 k-points, bands at 39 k-points) to 3.1 min (108 atoms, 6 k-points, bands at 15 k-points) on 16 vCPUs (Intel Xeon), summing to 13 min.", "r²SCAN single point with band energies, 2 runs (9 atoms, bands at 1 k-point): 6 s (64 k-points) and 8 s (147 k-points) on 4 vCPUs (Intel Xeon).", "HSE06 single point with band energies (9 atoms, 147 k-points, bands at 1 k-point): 19 s on 16 vCPUs (Intel Xeon).", "HSE06 single point, 6 runs (cell with vacuum): from 29 s (18 atoms, 16 k-points) to 5.5 min (72 atoms, 4 k-points) on 16 vCPUs (Intel Xeon), summing to 15 min.", "Together these used 17 vCPU-hours.", "These runs were for 6 cuts of its faces together."]}}